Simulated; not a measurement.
{"material": "amorphous Sb₁₇Ge₉Se₇₄", "nominal_atomic_percent": {"Ge": 9.0, "Sb": 17.0, "Se": 74.0}, "how_its_cells_were_made": "A learned potential (a NEP) cooled 6 melts of about 100 atoms (starting temperature 1200 K) at 0.7 K/ps, under 0.3 GPa, and another, PET-MAD, annealed them. VASP, in r²SCAN+rVV10 without spin, then relaxed each glass's atoms and volume at 0 K. The melts were cooled under a load, which was chosen to bring six trial glasses near their measured densities. So fast a quench leaves more disorder than a real glass has, and the composition may really crystallise or unmix.", "cell": "Number 5 of 6. One cell's values scatter about the glass's.", "atoms_in_the_cell": {"Ge": 9, "Sb": 16, "Se": 72}, "structure": {"method": "A learned potential's quench, last relaxed in r²SCAN+rVV10 by our DFT code.", "cubic_cell_side_angstrom": 14.483, "positions_angstrom": {"Ge": [[4.42, 7.53, 3.03], [1.1, 0.7, 1.08], [4.13, 14.0, 2.5], [6.97, 8.23, 4.6], [11.34, 0.47, 13.51], [2.92, 4.68, 7.67], [10.13, 9.47, 3.96], [5.39, 8.97, 12.05], [12.03, 4.53, 6.6]], "Sb": [[1.11, 7.69, 1.45], [6.1, 3.3, 6.64], [5.46, 11.26, 0.7], [10.61, 13.12, 10.65], [9.55, 6.14, 11.24], [6.92, 1.01, 3.46], [5.96, 11.37, 9.45], [5.63, 5.2, 0.35], [14.25, 5.57, 9.28], [13.23, 10.3, 3.04], [9.7, 7.91, 7.72], [8.58, 10.7, 11.93], [10.17, 12.76, 7.2], [4.68, 13.81, 6.43], [1.9, 2.44, 12.88], [8.77, 13.64, 0.94]], "Se": [[13.87, 7.81, 3.36], [5.55, 12.64, 3.76], [11.24, 13.01, 0.42], [13.09, 4.81, 11.55], [9.58, 4.03, 13.79], [1.61, 5.95, 6.1], [12.0, 11.9, 8.81], [7.71, 4.42, 12.41], [9.83, 3.58, 6.53], [4.54, 2.4, 12.43], [10.95, 9.81, 1.79], [12.02, 6.86, 7.13], [1.32, 14.42, 13.37], [0.83, 9.84, 10.29], [5.57, 2.6, 0.03], [4.92, 11.21, 12.6], [5.01, 8.88, 9.74], [8.45, 10.5, 9.31], [0.23, 0.44, 8.76], [3.91, 7.86, 13.55], [4.38, 1.67, 3.4], [8.06, 11.15, 0.64], [9.16, 13.04, 3.67], [2.07, 9.24, 8.4], [9.44, 3.7, 2.75], [13.41, 1.07, 1.96], [11.88, 10.26, 5.32], [11.6, 0.09, 5.93], [5.05, 5.78, 8.09], [11.21, 8.15, 10.31], [10.21, 6.25, 14.01], [4.79, 7.84, 5.41], [8.11, 10.27, 4.95], [2.01, 4.35, 9.83], [1.82, 13.52, 2.64], [14.14, 12.8, 5.75], [0.58, 9.2, 6.56], [9.47, 0.13, 8.88], [10.13, 2.32, 4.53], [8.35, 6.09, 8.87], [1.19, 13.17, 10.15], [3.77, 5.39, 2.35], [2.07, 2.86, 0.92], [13.74, 7.91, 12.97], [4.6, 14.42, 9.05], [7.0, 0.76, 6.14], [0.11, 9.59, 14.46], [3.53, 2.69, 6.54], [10.04, 7.08, 3.72], [0.8, 4.03, 4.89], [6.7, 2.59, 9.05], [5.59, 11.38, 6.9], [11.1, 4.14, 10.56], [3.97, 5.57, 12.85], [2.89, 9.26, 2.52], [8.46, 6.49, 5.37], [11.01, 9.69, 12.08], [13.08, 4.54, 4.41], [1.0, 0.06, 6.64], [12.46, 2.28, 0.2], [6.63, 8.0, 2.27], [1.23, 11.06, 5.28], [5.06, 13.8, 0.31], [0.98, 7.71, 11.42], [7.09, 3.69, 3.05], [9.1, 0.81, 12.94], [11.38, 13.79, 3.68], [13.45, 3.39, 8.06], [5.44, 4.41, 10.01], [12.59, 0.05, 11.53], [3.04, 12.56, 8.93], [7.61, 8.33, 12.64]]}}, "density": {"method": "The volume that VASP's r²SCAN+rVV10 gave after the learned potential's quench.", "known_error": "It was about 4% under the measured density in 32 chalcogenide glasses and films.", "g_per_cm3": 4.53}, "thermal_conductivity": {"method": "Calculated by the harmonic theory of Allen and Feldman, in r²SCAN+rVV10 without spin, by our plane-wave PAW DFT code. That relaxed the cell's atoms again at its volume, to 0.003 eV/Å, and found its force constants by perturbation theory, at 300 eV and Γ. They were interpolated to 4×4×4 wavevectors. The long-ranged forces of the Born charges are left out in this cell, where the filled and empty levels at that k-point, which may be a defect's, lie within 0.5 eV, and the levels there are smeared by 0.05 eV. A mode's diffusivity sums its couplings to the others by the heat flux, and we gave that sum's delta function a Gaussian's standard deviation of 0.36 meV, which is four spacings of the lower half of the modes. The modes have Bose–Einstein statistics, and the structure is frozen at every temperature. Anharmonicity, the long free paths of sound waves, any electrons' heat and a film's interfaces are left out.", "known_error": "It usually reads low, and it failed its check on changes. For about 35 chalcogenide glasses and films at room temperature, it gave a median of about 0.75 of the measured value, and 0.6 to 1.15 for eight in ten. Most bulk selenides read about 0.7, as did Ge₂Sb₂Te₅, the best-measured film, while one laboratory's films and two Te-rich glasses mostly read high. It followed the changes among bulk Ge–Ga–Se glasses, but among like tellurides it did worse than assuming none. Other temperatures are unchecked, and many such glasses soften or crystallise below 600 K.", "at_300_k_w_per_m_k": 0.13, "along_x_y_and_z_at_300_k_w_per_m_k": [0.143, 0.111, 0.136], "by_temperature_w_per_m_k": {"100 K": 0.121, "150 K": 0.126, "200 K": 0.128, "250 K": 0.129, "300 K": 0.13, "400 K": 0.131, "500 K": 0.131, "600 K": 0.131}}, "run_times": ["r²SCAN+rVV10 relaxation, perturbation theory and Allen–Feldman sums in our DFT code (97 atoms): 973 s on 16 vCPUs (AMD EPYC)."]}